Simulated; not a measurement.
{"fragment": "CH3C", "formula": "C2H3", "face": "hexagonal MoSi₂(10-11)", "about": "Part of a network of reactions for the thermal atomic layer deposition of MoSi2 on itself. The slab was cut from the crystal at rev-vdW-DF2's lattice (a = 4.612, c = 6.600 Å), and is 6.8 Å thick, with its lowest 45% of atoms held and Si outermost. In rev-vdW-DF2 it had the lowest surface energy, by only 0.7%, of 24 endings of 6 low-index faces that aren't polar, each in its smallest cell, at chemical potentials midway between those of the film's equilibria with its two neighbouring solids. In rev-vdW-DF2's tests of this slab with Cl, CO and an adatom, a finer k-mesh than the energies' moved an energy of adsorption by up to 0.02 eV (1.5%), a wider cell (where the site was the same) by 0.02 eV (1.3%), and more held layers by 0.03 eV (2.0%), where the percentages are of those energies' mean size. The solid MoSi2 of a cycle's reactions is the usual form, against which this one's static energy is +0.028 eV an atom in rev-vdW-DF2. The film is taken to be this form of the crystal, though it may grow in another, or be amorphous.", "method": "Plane-wave PAW DFT. rev-vdW-DF2 made the structures and vibrations, from starts that learned potentials proposed, and r²SCAN+rVV10, optB88-vdW and RPBE are single points on those structures. optB88-vdW is close kin to rev-vdW-DF2, so their agreement shows little, and RPBE has no dispersion, so it binds large fragments too weakly. A star marks what is adsorbed. Each fragment is alone in its cell on a clean face, where a film that grows is crowded and rough. Energies are electronic, with no zero-point energy unless they say so. The slab is Mo18Si42, with its lowest 27 atoms held, in a cell of 1.07 nm² by 22.5 Å, with a dipole correction. Its k-mesh is 2×2 shifted for structures and 3×3 for energies, which are extrapolated from a Gaussian smearing of 0.2 eV. Each energy had a search for lower electronic states. rev-vdW-DF2's also tested for a magnet, and the other methods have spin only where it found one. Free molecules and solids were relaxed in rev-vdW-DF2 too, in cells and meshes of their own, and each method has one cutoff for them and the slab. Atoms count as bonded within 1.22 times the sum of their covalent radii plus 0.1 Å, and hollows of different stacking aren't told apart. Wavenumbers are with the slab held still, so by the reduced mass the stretch of a bond to one of its atoms is too low, by up to about half where that atom is much the lighter.", "search": "The learned potential PET-MAD relaxed 40 starts, which were made by docking it at random sites. It then tried 16 changes to the lowest. Another learned potential relaxed 96 more starts. DFT relaxed 4 of the proposed structures.", "known_errors": ["Against 9 binding energies of H, O and small molecules on Ru, Rh and Ir, derived from measurements, the mean absolute error was 0.33 eV (29% of the mean size) in rev-vdW-DF2, 0.49 (43%) in r²SCAN+rVV10, 0.33 (29%) in optB88-vdW and 0.29 (25%) in RPBE. In rev-vdW-DF2, all of them were too strong. RPBE's error is mostly that of NH₃ and two alkanes, which it binds too weakly or not at all. In rev-vdW-DF2, 7 differences between them of over 0.2 eV (0.61 on average) were 25% off, and 100% had the right sign. So rev-vdW-DF2 missed our pass mark (0.2 eV and 25%, with differences under 50% off and 85% right in sign). Trends between faces are barely tested. No measured case had a halogen, a precursor or a large ligand, or was on Mo or a compound.", "A random 75 early fragments were searched again, about three times as hard and from another seed. In rev-vdW-DF2 that found a state over 0.1 eV lower (3% of a mean formation energy) in 6 of them, by at most 0.8 eV. The larger ones among them had had about 50 to 65 starts on PET-MAD, where later ones have 112."], "formation_energy_eV": {"reaction": "2 CH4(g) → CH3C* + 2.5 H2(g)", "rev-vdW-DF2": 1.63, "r²SCAN+rVV10": 1.74, "optB88-vdW": 1.65, "RPBE": 2.35, "range": "0.72 eV, 39% of their mean size (0.11 eV without RPBE)", "signs": "agree"}, "in_rev-vdW-DF2": {"bonded": "C to 1 Mo and 3 Si", "bonds_to_the_slab_Å": {"C1–Si(s)": [1.92, 1.99, 2.06], "C1–Mo(s)": [2.62]}, "own_bonds_Å": {"C1–C2": 1.53, "C2–H3": 1.1, "C2–H4": 1.1, "C2–H5": 1.1}, "bader_charge_e": -1.68, "bader_charges_e": {"C1": -1.75, "C2": 0.03, "H3": 0.01, "H4": 0.01, "H5": 0.01}, "work_function_eV": {"clean": 5.07, "with_it": 4.82}, "d_band_centre_of_the_bonded_atoms_when_clean_eV": -0.28, "largest_move_of_a_slab_atom_Å": 0.19, "wavenumbers_cm-1": "137 175 194 324 378 496 1007 1019 1039 1357 1426 1428 2919 2977 3002", "poses_and_their_eV_above_it_on_the_structures_mesh": [["C to 1 Mo and 3 Si", 0.0], ["C to 1 Mo and 2 Si", 0.01], ["C to 1 Mo and 2 Si", 0.22]], "structure_Å": "C1 0.00 0.00 0.26; C2 0.26 0.36 1.73; H3 0.30 1.45 1.88; H4 1.21 -0.07 2.09; H5 -0.55 -0.03 2.37; Mo(s) 0.50 1.67 -1.69; Si(s) 1.37 -0.65 -1.02; Si(s) -1.68 0.37 -0.60; Si(s) -0.65 -1.93 -0.01"}, "run_times": ["a search for a fragment's poses with the learned potential PET-MAD (65 atoms): 197 s on 16 vCPUs (Intel Xeon).", "relaxations with a learned potential, and not DFT (65 atoms): 10 s on one shared H100.", "rev-vdW-DF2 relaxation of a slab, 5 runs (60 to 65 atoms): 35 to 157 s each on 16 vCPUs (AMD EPYC, Intel Xeon).", "rev-vdW-DF2 single point on a slab, with a search for lower electronic states, 4 runs (60 to 65 atoms): 17 to 295 s each on 16 vCPUs (AMD EPYC, Intel Xeon).", "r²SCAN+rVV10 single point on a slab, with a search for lower electronic states, 2 runs (60 to 65 atoms): 61 to 159 s each on 16 vCPUs (AMD EPYC, Intel Xeon).", "optB88-vdW single point on a slab, with a search for lower electronic states, 2 runs (60 to 65 atoms): 26 to 101 s each on 16 vCPUs (AMD EPYC, Intel Xeon).", "RPBE single point on a slab, with a search for lower electronic states, 2 runs (60 to 65 atoms): 20 to 34 s each on 16 vCPUs (AMD EPYC, Intel Xeon).", "rev-vdW-DF2 force constants of an adsorbate by finite differences in the DFT code (65 atoms): 335 s on 16 vCPUs (AMD EPYC)."]}